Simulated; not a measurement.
{"formula": "Cs2KAlCl6", "space_group": "Fm-3m", "property": "orbital make-up of the electronic states", "method": {"name": "r²SCAN+rVV10, with Löwdin's projections of the states", "program": "our DFT code", "known_error": "In our tests on 61 crystals, our DFT code and VASP agreed within 0.05 eV on a centre and 1 point on a share nine times in ten, but another choice of orbitals often changes a share by 10 to 60% of itself, and typically moves a centre by 0.1 eV, or by 0.3 for an early metal's d and 0.7 for a metal's p."}, "notes": ["Our DFT code projects the states on free atoms' orbitals, made orthogonal by Löwdin's method, and our own script averages over energy, so counts and shares are approximate.", "A shell's centre is the mean energy of the middle 80% of its filled states, over all its element's atoms, and its marks are the means around their 10% and 90% points. Its count includes its share of the bonds, so a formally empty shell has one too.", "Energies are from the valence-band top, and states are counted down to −17 eV. A shell may have gaps between its marks, so its centre is a mean and needn't be a level. Weight in a distant band can pull a mark far out, and the centre too.", "The shares of the highest filled and the lowest empty state are means over any states that are degenerate with them. Those within 0.3 eV can differ, since a flatter band nearby can outweigh that state.", "The empty d shell of Cs isn't projected on, so the other atoms' shares take in part of that weight.", "These states are calculated without spin–orbit coupling, which would split Cs 5p.", "The remaining notes are on the crystal's structure and ground state.", "The gap of a halide in r²SCAN+rVV10 is typically 25 to 35% too narrow, by our tests."], "caution": "Some of these results are doubtful; see the notes after them.", "values": {"filled_shells": {"Cs 5p": {"electrons_per_atom": 6.0, "centre_eV": -6.04, "lower_mark_eV": -6.1, "upper_mark_eV": -6.0}, "K 3p": {"electrons_per_atom": 6.0, "centre_eV": -11.31, "lower_mark_eV": -11.5, "upper_mark_eV": -11.3}, "Al 3p": {"electrons_per_atom": 1.6, "centre_eV": null, "lower_mark_eV": null, "upper_mark_eV": -2.7}, "Cl 3p": {"electrons_per_atom": 5.6, "centre_eV": -1.26, "lower_mark_eV": -3.1, "upper_mark_eV": -0.2}}, "shares_within_0.3_eV_of_the_valence_band_top_percent": {"Cl 3p": 99, "the rest": 1}, "shares_within_0.3_eV_of_the_conduction_band_bottom_percent": {"Cl 3p": 13, "the rest": 87}, "shares_of_the_highest_filled_state_percent": {"Cl 3p": 100}, "shares_of_the_lowest_empty_state_percent": {"Cl 3p": 10, "the rest": 90}}, "structure": {"cell": {"a": 10.535}, "sites": [["Cs", "8c", 0.25, 0.25, 0.25], ["K", "4a", 0, 0, 0], ["Al", "4b", 0.5, 0.5, 0.5], ["Cl", "24e", 0.2789, 0, 0]], "relaxed_in": "r²SCAN+rVV10", "starting_structure": "a calculated one from the Open Quantum Materials Database"}, "ground_state": {"method": "r²SCAN+rVV10", "program": "our DFT code", "energy_above_hull_meV_per_atom": 0, "magnetic_order": "none"}, "notes_on_the_results": {"notes": ["Part of Al 3p lies far down, among the s bands, which pull its lower mark down to −13.7 eV, and can pull its centre too, which comes out at −7.92 eV, so neither is given as a value.", "The highest energy at which Cs 5p holds most of the states is −5.91 eV, and the next band begins 1.10 eV above that. The highest energy at which K 3p holds most of the states is −11.26 eV, and the next band begins 5.05 eV above that.", "The rest of the states lies in shells that aren't named, such as most elements' outer s, or in no orbital, as between the atoms. At the conduction-band bottom it is so large that the named shells are a poor description. Most metals' empty p shells aren't projected on, so their neighbours' counts and shares take in part of that weight."]}, "run_times": {"this_property": ["Our DFT code, r²SCAN+rVV10 single point with density of states (10 atoms, 4×4×4 k-mesh, 9×9×9 k-mesh for the density of states): 10 s on 16 vCPUs (AMD EPYC)."]}}